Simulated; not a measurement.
{"formula": "Li3AuS2", "space_group": "Ibam", "property": "spin–orbit splittings at the band edges", "method": {"name": "r²SCAN with spin–orbit coupling", "program": "dft", "known_error": "In our tests on 11 semiconductors with no atom heavier than tellurium, r²SCAN's split-off energies were typically 5% under the measured ones (in Carrier and Wei, arXiv:cond-mat/0403409), while its gaps are usually too narrow, and its spin splittings have had only one test against measurement (Sakano et al., arXiv:1205.3005)."}, "notes": ["The bands, and so the gap, were made self-consistent with spin–orbit coupling, with no atom moved.", "The crystal has an inversion, which with time reversal keeps every level twofold, so no band's spins are split.", "Coordinates of k are in the reciprocal axes of the conventional cell.", "The remaining notes are on the crystal's structure and ground state.", "The gap in r²SCAN is typically 20 to 30% too narrow, by our tests.", "With spin–orbit coupling a gap in r²SCAN is usually too narrow, so it needn't be nearer the real one than the gap without."], "caution": "The crystal's structure or ground state is in some doubt; see the notes after the results.", "values": {"r²SCAN_gap_without_the_coupling_eV": 2.39, "r²SCAN_gap_with_the_coupling_eV": 2.17, "valence_top_at": "zone-boundary point k = (0, 1, 0)", "conduction_bottom_at": "zone-boundary point k = (0, 1, 0)", "valence_spin_splitting_meV": 0, "valence_spin_splitting_coefficient_α_eV_Å": 0, "conduction_spin_splitting_meV": 0, "conduction_spin_splitting_coefficient_α_eV_Å": 0}, "structure": {"cell": {"a": 5.786, "b": 11.268, "c": 6.295}, "sites": [["Li", "4a", 0, 0, 0.25], ["Li", "8g", 0, 0.2723, 0.25], ["Au", "4d", 0.5, 0, 0], ["S", "8j", 0.2069, 0.1411, 0]], "relaxed_in": "r²SCAN", "starting_structure": "a measured one from the Crystallography Open Database"}, "ground_state": {"method": "r²SCAN", "program": "dft", "energy_above_hull_meV_per_atom": 0, "magnetic_order": "none"}, "notes_on_the_results": {"notes": ["Without the coupling, neither edge is a threefold level that lies clear of the other bands, so no split-off energy is given.", "The remaining notes are on the crystal's structure and ground state.", "Learned potentials relaxed some other structures of this formula and put them higher, and DFT didn't calculate them, so one may still be lower."]}, "run_times": {"this_property": ["r²SCAN+SOC single point with band energies (12 atoms, 48 k-points, with a search for the band edges over many further k-points): 8 s on 16 vCPUs (AMD EPYC)."]}}